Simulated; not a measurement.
{"formula": "C13H15NO3", "space_group": "Cc", "property": "orbital make-up of the electronic states", "method": {"name": "r²SCAN+rVV10, with Löwdin's projections of the states", "program": "our DFT code", "known_error": "In our tests on 61 crystals, our DFT code and VASP agreed within 0.05 eV on a centre and 1 point on a share nine times in ten, but another choice of orbitals often changes a share by 10 to 60% of itself, and typically moves a centre by 0.1 eV, or by 0.3 for an early metal's d and 0.7 for a metal's p."}, "notes": ["Our DFT code projects the states on free atoms' orbitals, made orthogonal by Löwdin's method, and our own script averages over energy, so counts and shares are approximate.", "A shell's centre is the mean energy of the middle 80% of its filled states, over all its element's atoms, and its marks are the means around their 10% and 90% points. Its count includes its share of the bonds, so a formally empty shell has one too.", "Energies are from the valence-band top, and states are counted down to −12 eV. A shell may have gaps between its marks, so its centre is a mean and needn't be a level. Weight in a distant band can pull a mark far out, and the centre too.", "The shares of the highest filled and the lowest empty state are means over any states that are degenerate with them. Those within 0.3 eV can differ, since a flatter band nearby can outweigh that state.", "The rest of the states lies in shells that aren't named, such as most elements' outer s, or in no orbital, as between the atoms.", "The remaining notes are on the crystal's structure and ground state.", "In a crystal of molecules, the gap in r²SCAN+rVV10 was typically 35 to 45% narrower than by G₀W₀ in our tests."], "caution": "Some of these results are doubtful; see the notes after them.", "structure": {"cell": {"a": 12.489, "b": 12.255, "c": 7.328, "beta": 87.96}, "sites": [["C", "4a", 0, 0.0422, 0], ["C", "4a", 0.0328, 0.337, 0.0301], ["C", "4a", 0.0493, 0.2257, 0.0612], ["C", "4a", 0.087, 0.413, 0.1323], ["C", "4a", 0.1192, 0.1919, 0.1945], ["C", "4a", 0.1563, 0.3803, 0.2664], ["C", "4a", 0.1723, 0.2693, 0.2981], ["C", "4a", 0.1875, 0.2335, 0.6333], ["C", "4a", 0.2454, 0.2336, 0.4453], ["C", "4a", 0.2919, 0.1182, 0.8456], ["C", "4a", 0.3177, 0.3049, 0.8524], ["C", "4a", 0.3744, 0.1364, -0.012], ["C", "4a", 0.3907, 0.2599, -0.0059], ["H", "4a", 0.0801, 0.0097, 0.9684], ["H", "4a", 0.076, 0.4994, 0.1063], ["H", "4a", 0.1346, 0.1061, 0.2173], ["H", "4a", 0.1285, 0.168, 0.6453], ["H", "4a", 0.1477, 0.3117, 0.6589], ["H", "4a", 0.1999, 0.4408, 0.3422], ["H", "4a", 0.2758, 0.1514, 0.4178], ["H", "4a", 0.3133, 0.2895, 0.4513], ["H", "4a", 0.3443, 0.1004, 0.1162], ["H", "4a", 0.3694, 0.2967, 0.1261], ["H", "4a", 0.4471, 0.0925, 0.945], ["H", "4a", 0.4403, 0.4976, 0.4186], ["H", "4a", 0.4726, 0.2843, 0.9573], ["H", "4a", 0.4785, 0.4702, 0.644], ["H", "4a", 0.4787, 0.1382, 0.4252], ["O", "4a", -0.0049, 0.1556, 0.9548], ["O", "4a", 0.2553, 0.0318, 0.795], ["O", "4a", 0.3067, 0.3989, 0.805], ["N", "4a", 0.2627, 0.2184, 0.7774]], "relaxed_in": "r²SCAN+rVV10", "starting_structure": "a measured one from the Crystallography Open Database"}, "values": {"filled_shells": {"C 2p": {"electrons_per_atom": 2.7, "centre_eV": -5.0, "lower_mark_eV": -8.9, "upper_mark_eV": -1.4}, "H 1s": {"electrons_per_atom": 0.7, "centre_eV": -5.29, "lower_mark_eV": -9.3, "upper_mark_eV": -2.8}, "O 2p": {"electrons_per_atom": 4.5, "centre_eV": -3.78, "lower_mark_eV": -7.1, "upper_mark_eV": -0.9}, "N 2p": {"electrons_per_atom": 3.3, "centre_eV": -5.85, "lower_mark_eV": -10.8, "upper_mark_eV": -1.3}}, "shares_within_0.3_eV_of_the_valence_band_top_percent": {"C 2p": 70, "O 2p": 25, "H 1s": 3, "N 2p": 1, "the rest": 1}, "shares_within_0.3_eV_of_the_conduction_band_bottom_percent": {"C 2p": 62, "O 2p": 27, "H 1s": 7, "the rest": 4}, "shares_of_the_highest_filled_state_percent": {"C 2p": 69, "O 2p": 26, "H 1s": 4, "the rest": 1}, "shares_of_the_lowest_empty_state_percent": {"C 2p": 61, "O 2p": 27, "H 1s": 8, "the rest": 4}}, "ground_state": {"method": "r²SCAN+rVV10", "program": "our DFT code", "energy_above_hull_meV_per_atom": 159, "magnetic_order": "none"}, "notes_on_the_results": {"notes": ["What a shell has below the lowest energy that is counted, as in the 2s bands of N, O and F, is left out, so its count can be short. That limit may run through a band here, so the marks and centres of N 2p may depend on it.", "The remaining notes are on the crystal's structure and ground state.", "Its volume ends 7% smaller than in the measured structure from which it began. The calculation leaves out thermal and zero-point expansion."]}, "run_times": {"this_property": ["Our DFT code, r²SCAN+rVV10 single point with density of states (64 atoms, 36 k-points, 392-point k-mesh for the density of states): 2.0 min on 16 vCPUs (AMD EPYC)."]}}